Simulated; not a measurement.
{"formula": "BaAu10In", "space_group": "Pmmm", "property": "orbital make-up of the electronic states", "method": {"name": "r²SCAN, with Löwdin's projections of the states", "program": "our DFT code", "known_error": "In our tests on 61 crystals, our DFT code and VASP agreed within 0.05 eV on a centre and 1 point on a share nine times in ten, but another choice of orbitals often changes a share by 10 to 60% of itself, and typically moves a centre by 0.1 eV, or by 0.3 for an early metal's d and 0.7 for a metal's p."}, "notes": ["Our DFT code projects the states on free atoms' orbitals, made orthogonal by Löwdin's method, and our own script averages over energy, so counts and shares are approximate.", "A shell's centre is the mean energy of the middle 80% of its filled states, over all its element's atoms, and its marks are the means around their 10% and 90% points. Its count includes its share of the bonds, so a formally empty shell has one too.", "Energies are from the Fermi level, and states are counted down to −12 eV, or −17 for Ba 5p, In 5s and In 5p. A shell may have gaps between its marks, so its centre is a mean and needn't be a level. Weight in a distant band can pull a mark far out, and the centre too.", "Densities of states are of both spins, and are converged to about 5%, except beside narrow peaks and in dips. Those at the Fermi level are averaged over about 0.1 eV, so beside a steep edge they take in its tail.", "The empty d shell of Ba is projected on for the shares, and not for the counts.", "The d shell of Ba is wide enough to take in part of the neighbours' states, so its weight at the Fermi level can be too high.", "These states are calculated without spin–orbit coupling, which would split Au 5d, Ba 5p and In 5p."], "caution": "Some of these results are doubtful; see the notes after them.", "values": {"filled_shells": {"Ba 5p": {"electrons_per_atom": 6.0, "centre_eV": -13.79, "lower_mark_eV": -13.9, "upper_mark_eV": -13.3}, "Au 5d": {"electrons_per_atom": 9.8, "centre_eV": -4.5, "lower_mark_eV": -6.3, "upper_mark_eV": -2.7}, "In 5s": {"electrons_per_atom": 1.7, "centre_eV": -4.68, "lower_mark_eV": -7.6, "upper_mark_eV": -1.2}, "In 5p": {"electrons_per_atom": 1.9, "centre_eV": -3.68, "lower_mark_eV": -7.0, "upper_mark_eV": -0.3}}, "states_at_the_fermi_level_per_eV_per_atom": 0.35, "mean_states_per_eV_per_atom_in_ranges_from_the_fermi_level": {"−1.5 to 0 eV": 0.25, "−0.3 to 0 eV": 0.32, "0 to 0.3 eV": 0.35, "0 to 1.5 eV": 0.38}, "shares_at_the_fermi_level_percent": {"Au 5d": 24, "In 5p": 19, "Ba 5d": 9, "In 5s": 4, "the rest": 43}, "states_at_the_fermi_level_per_eV_per_atom_of_its_element": {"Ba 5d": 0.38, "Au 5d": 0.1, "In 5s": 0.16, "In 5p": 0.8}}, "structure": {"cell": {"a": 4.689, "b": 5.631, "c": 9.727}, "sites": [["Ba", "1a", 0, 0, 0], ["Au", "1d", 0.5, 0, 0.5], ["Au", "1f", 0.5, 0.5, 0], ["Au", "2q", 0, 0, 0.3459], ["Au", "2r", 0, 0.5, 0.2031], ["Au", "4v", 0.5, 0.2442, 0.2447], ["In", "1g", 0, 0.5, 0.5]], "relaxed_in": "r²SCAN", "starting_structure": "a calculated one from the Alexandria database"}, "ground_state": {"method": "r²SCAN", "program": "our DFT code", "energy_above_hull_meV_per_atom": 38, "magnetic_order": "none"}, "notes_on_the_results": {"notes": ["Within 1.5 eV of the Fermi level the density of states, per eV and atom and averaged over about 0.1 eV, is highest (0.44) at +1.15 eV. Within 1.5 eV of the Fermi level it is lowest (0.21) at −1.30 eV.", "The rest of the states lies in shells that aren't named, such as most elements' outer s, or in no orbital, as between the atoms. At the Fermi level it is so large that the named shells are a poor description. Most metals' empty p shells aren't projected on, so their neighbours' counts and shares take in part of that weight."]}, "run_times": {"this_property": ["Our DFT code, r²SCAN single point with density of states, 2 runs (12 atoms, 224 k-points, 1,176-point k-mesh for the density of states): 29 to 64 s each on 16 vCPUs.", "Of these, the runs added for the analysis of the shells (methods run: r²SCAN) used 17 vCPU-minutes.", "Of these, the runs added for the analysis of the Fermi level (methods run: r²SCAN) used 7.7 vCPU-minutes.", "A calculation may also rest on runs that weren't added for it."]}}